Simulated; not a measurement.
{"formula": "Hf5B6", "space_group": "Cmmm", "property": "electric field gradients and quadrupole couplings", "method": {"name": "r²SCAN", "program": "dft", "known_error": "In our tests on 74 crystals, 83 quadrupole couplings of various elements lay typically 10% from the measured ones, and within 25% four times in five, though small ones can be far off."}, "notes": ["The gradients are for atoms at rest. Vzz is the tensor's principal value of largest size. A coupling is the size of eQVzz/h, for the isotope's tabulated quadrupole moment Q (Stone, IAEA, INDC(NDS)-0833, 2021). A site's number counts its element's sites in the structure's order.", "Spin–orbit coupling is left out, which can move the gradients at and beside Hf. In our tests it moved some heavy elements' by next to nothing, and Bi's in Bi₂Se₃ by over half."], "caution": "Some of these results are doubtful; see the notes after them.", "values": {"sites": {"Hf1": {"Vzz_1e21_V_per_m2": 9.07, "asymmetry": 0.22, "isotope": "177Hf", "quadrupole_coupling_size_MHz": 739, "highest_NQR_line_MHz": 158}, "Hf2": {"Vzz_1e21_V_per_m2": -12.4, "asymmetry": 0.29, "isotope": "177Hf", "quadrupole_coupling_size_MHz": 1011, "highest_NQR_line_MHz": 215}, "Hf3": {"Vzz_1e21_V_per_m2": -12.8, "asymmetry": 0.29, "isotope": "177Hf", "quadrupole_coupling_size_MHz": 1047, "highest_NQR_line_MHz": 222}, "B1": {"Vzz_1e21_V_per_m2": -0.29, "asymmetry": 0.05, "Vzz_axis": "along c", "isotope": "11B", "quadrupole_coupling_size_MHz": 0.288, "highest_NQR_line_MHz": 0.144}, "B2": {"Vzz_1e21_V_per_m2": -0.23, "asymmetry": 0.25, "Vzz_axis": "along c", "isotope": "11B", "quadrupole_coupling_size_MHz": 0.229, "highest_NQR_line_MHz": 0.115}, "B3": {"Vzz_1e21_V_per_m2": -0.1, "asymmetry": 0.98, "isotope": "11B", "quadrupole_coupling_size_MHz": 0.097, "highest_NQR_line_MHz": 0.055}}}, "structure": {"cell": {"a": 3.194, "b": 23.787, "c": 3.496}, "sites": [["Hf", "2a", 0, 0, 0], ["Hf", "4i", 0, 0.3874, 0], ["Hf", "4j", 0, 0.1949, 0.5], ["B", "4i", 0, 0.2712, 0], ["B", "4j", 0, 0.0788, 0.5], ["B", "4j", 0, 0.4616, 0.5]], "relaxed_in": "r²SCAN", "starting_structure": "a calculated one, made by putting other elements into a structure from the Materials Project or the Crystallography Open Database and relaxing it with the learned potential PET-OMat"}, "ground_state": {"method": "r²SCAN", "program": "dft", "energy_above_hull_meV_per_atom": 17, "magnetic_order": "none"}, "notes_on_the_results": {"notes": ["By Löwdin's projections, B1's p orbital along the axis of Vzz holds 0.94 electrons, and the two across it 0.86 each on average; B2's p orbital along the axis of Vzz holds 0.94 electrons, and the two across it 0.87 each on average; B3's p orbital along the axis of Vzz holds 0.85 electrons, and the two across it 0.88 each on average. These counts move charge from anions to cations, so they compare only between sites with like neighbours, and to about 0.03 electron. In our tests an imbalance of under 0.2 electron followed the gradient poorly.", "At Hf1, Hf2 and Hf3, a coarser mesh of k-points may change the gradient by up to a quarter, or by 0.04 × 10²¹ V/m² where it is small.", "Where the asymmetry is near 1, Vzz's sign and axis say little."]}, "run_times": {"this_property": ["r²SCAN single point with electric field gradients, 2 runs (11 atoms): 8 s (880 k-points) and 15 s (1,440 k-points) on 16 vCPUs (AMD EPYC).", "r²SCAN single point (11 atoms, 880 k-points): 15 s on 16 vCPUs (AMD EPYC).", "Together these used 10 vCPU-minutes."]}}